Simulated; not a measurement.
{"formula": "La2MgPt4Sn3", "space_group": "P-4m2", "property": "Bader charges", "method": {"name": "r²SCAN, with Bader's analysis of the density", "program": "our DFT code", "known_error": "In our tests on over 100 crystals, our DFT code's and VASP's mean charges of an element differed by 0.01 e in the median, and by about 0.3 e at most, in perchlorates, where our DFT code's match a calculation with all the electrons."}, "notes": ["Sites are numbered by element in the order of the structure's list, and are given only where an element's atoms differ by 0.05 e or more.", "A Bader charge is not an oxidation state: in a salt it's usually smaller, and in an alloy it also counts how the atoms share the space.", "Our own script averages the atoms' charges, and gives any maximum of the density on a bond between two like atoms of a non-metal or metalloid to those atoms.", "Electrons between the atoms, as in an electride, count as an atom's unless the density has a maximum there.", "The values leave out spin–orbit coupling."], "values": {"mean_charges_e": {"La": 1.65, "Mg": 1.54, "Pt": -1.52, "Sn": 0.42}, "charges_of_unlike_sites_e": {"Pt1": -1.11, "Pt2": -1.13, "Pt3": -1.93, "Sn1": 0.23, "Sn2": 0.51}, "mean_basin_volumes_Å3": {"La": 23.0, "Mg": 6.4, "Pt": 27.8, "Sn": 20.2}}, "structure": {"cell": {"a": 4.576, "c": 10.713}, "sites": [["La", "2g", 0, 0.5, 0.2571], ["Mg", "1a", 0, 0, 0], ["Pt", "1c", 0.5, 0.5, 0.5], ["Pt", "1d", 0, 0, 0.5], ["Pt", "2g", 0, 0.5, 0.8708], ["Sn", "1b", 0.5, 0.5, 0], ["Sn", "2g", 0, 0.5, 0.6282]], "relaxed_in": "r²SCAN", "starting_structure": "a calculated one from the Alexandria database"}, "ground_state": {"method": "r²SCAN", "program": "our DFT code", "energy_above_hull_meV_per_atom": 44, "magnetic_order": "none"}, "run_times": {"this_property": ["Our DFT code, r²SCAN single point with Bader charges (10 atoms, 384 k-points): 39 s on 4 vCPUs (Intel Xeon)."]}}